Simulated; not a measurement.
{"formula": "Ba2GaSnAs", "space_group": "P2_1/m", "property": "surface energy and work function", "of": {"face": "(1 0 -1)", "termination": "Sn, with Ba at 0.72 Å beneath it as cut"}, "method": {"name": "r²SCAN+rVV10 on a slab", "program": "dft", "known_error": "In our r²SCAN tests, work functions were 0.2 eV too low on average and up to 0.7 (37 faces of 16 crystals), and five elements' mean surface energies within 21% of measurement; compounds' are untested."}, "notes": ["The surface stress is rough: in our test on one face of a metal, it went from 0.8 to 1.9 N/m with the mesh and the thickness.", "The cut breaks 12.0 Ba–Sn (3.78 to 3.98 Å) bonds per nm², for the two new faces together.", "The slab is bare and stoichiometric. A learned potential (PET-OMat) chose its cut and starting positions, from which r²SCAN+rVV10 relaxed it. A reconstruction may have been missed, and no other thickness was tried.", "The values leave out spin–orbit coupling."], "caution": "The crystal's structure or ground state is in some doubt; see the notes after the results.", "values": {"surface_energy_J_per_m2": 0.52, "work_function_eV": 2.97, "tensile_surface_stress_averaged_over_directions_N_per_m": -0.5, "outer_atoms_move_out_from_slab_middle_A": {"Sn": -0.3}}, "structure": {"cell": {"a": 7.931, "b": 4.608, "c": 10.139, "beta": 107.24}, "sites": [["Ba", "2e", 0.1972, 0.25, 0.4019], ["Ba", "2e", 0.238, 0.25, 0.9672], ["Ga", "2e", 0.516, 0.25, 0.7381], ["Sn", "2e", 0.6724, 0.25, 0.3004], ["As", "2e", 0.8292, 0.25, 0.8263]], "relaxed_in": "r²SCAN+rVV10", "starting_structure": "a calculated one from the Alexandria database", "slab": {"atoms": 20, "thickness_A": 14.1, "surface_cell": {"a": 4.61, "b": 10.86, "gamma": 90.0}}}, "ground_state": {"method": "r²SCAN+rVV10", "program": "dft", "energy_above_hull_meV_per_atom": 38, "magnetic_order": "none"}, "notes_on_the_results": {"notes": ["The slab has a gap of 0.16 eV, at whose middle the Fermi level is taken.", "The remaining notes are on the crystal's structure and ground state.", "The ground state's bands, in r²SCAN+rVV10, touch or overlap only slightly, and that functional can close a real gap."]}, "run_times": {"this_property": ["The learned potential PET-OMat, first guess at the structure, which DFT may not use (10 atoms): 15 s on 4 vCPUs (AMD EPYC).", "The learned potential PET-OMat, screening and relaxations of candidate slabs, 3 runs (at most 112 atoms): from 31 s (1 face) to 3.2 min (14 faces) on 16 vCPUs, summing to 4.5 min.", "r²SCAN+rVV10 relaxation in a fixed cell, 3 runs (20 atoms, cell with vacuum): from 31 s (32 k-points, 5 steps) to 68 s (32 k-points, 4 steps) on 16 vCPUs, summing to 2.2 min.", "r²SCAN+rVV10 single point, 6 runs: from 15 s (10 atoms, 588 k-points) to 22 s (20 atoms, 84 k-points, cell with vacuum) on 16 vCPUs (AMD EPYC), summing to 1.8 min.", "r²SCAN+rVV10 single point with band energies, 2 runs (20 atoms, cell with vacuum): 79 s (60 k-points, bands at 18 k-points) and 86 s (84 k-points, bands at 22 k-points) on 16 vCPUs (Intel Xeon).", "Together these used 3.0 vCPU-hours.", "These runs were for 3 cuts of its faces together."]}}